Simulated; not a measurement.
{"material": "amorphous SiO₂/largely crystalline HfO₂ with an oxide layer of 50% La and 50% Th", "family": "dipole layers between amorphous silica and largely crystalline hafnia", "design": {"dopant": "Th", "codopant": "La", "share": 50}, "added_cations_1e14_per_cm2": {"La": 3.63, "Th": 3.63}, "method": "Learned potentials made this structure. NEP89 quenched the two films, and PET-MAD relaxed them, and then, with every mass set to 25 u, melted the middle of the stack at 5000 K, held it at 3200 K for 4.5 ps, cooled it to 1400 K in 9 ps and then to 100 K, and relaxed it. r²SCAN at 500 eV (PAW, Γ point, dipole correction) then relaxed it for up to 12 steps, towards 0.12 eV/Å. Atoms tagged 0 stayed where the potentials put them, and those tagged 2 moved as one body. The undoped stacks' and crystalline oxides' values were calculated beforehand in the DFT code, with the same PAW files. A threshold shift is the vacuum step of a blank, which is the same stack with a layer of HfO₂, less this stack's.", "check_against_measurements": "This method missed its check: for six elements, differences between mean shifts were 0.32 V off, where 0.25 was allowed and predicting no change gives 0.44. That supports a large change's direction, and not its size. The other quantities are unchecked. No measured shift was compared for Th.", "limits": "There is no silicon channel, gate metal or fixed charge, and the layer was put at the interface by hand. The potentials have no explicit long-range electrostatics. PET-MAD's energies favour large dipoles more than r²SCAN's do, so it probably exaggerates differences between layers. The slab's free faces can set its gap. The melt's height is fixed by an assumed volume for each oxide, which the added thickness mostly repeats.", "note": "This is one small glass. Its step scatters from glass to glass by 0.6 to 1.2 V, depending on the layer, so only the mean of many is a prediction. A state's shares are as the DFT code divides it among the atoms, and another division would give other shares.", "zero_of_the_shifts": "The blank only adds HfO₂ to HfO₂, which should shift nothing, yet its vacuum step lies 0.26 ± 0.05 V from that of the stack with no layer, for an unknown cause. So the zero of these shifts is unsure by about that much, and those from the blank were mostly more negative than the measured ones.", "threshold_shift_of_all_cells_V": {"mean": -0.472, "standard_error": 0.069, "cells": 128, "mean_from_the_stack_with_no_layer": -0.207}, "r2SCAN": {"vacuum_step_hafnia_less_silica_eV": -2.098, "slab_gap_eV": 3.727, "highest_filled_state_shares": {"O": 0.94, "Si": 0.05, "Hf": 0.0, "La": 0.01, "Th": 0.0}, "lowest_empty_state_shares": {"O": 0.39, "Si": 0.0, "Hf": 0.61, "La": 0.0, "Th": 0.0}, "threshold_shift_V": 0.471, "largest_force_left_eV_per_angstrom": 0.528, "dopants": {"La": {"effective_coordination_number": 5.18, "oxygen_bond_angstrom": 2.417, "share_of_its_oxygens_on_Si": 0.52, "share_of_its_oxygens_on_Hf": 0.52}, "Th": {"effective_coordination_number": 5.55, "oxygen_bond_angstrom": 2.35, "share_of_its_oxygens_on_Si": 0.45, "share_of_its_oxygens_on_Hf": 0.55}}, "Si_O_Si_bridges": 39, "oxygens_on_one_Si": 18, "O_O_bonds": 0}, "structure_from_the_learned_potentials": {"cell_angstrom": [10.5, 10.5, 30.0], "elements": "O O O Si O Si Si Si O O O O O O Si O Si Si O O O O O O Si O Si O O Si Si Si O Si O O O Si Si O O O O O O O O Si O O O Si O Si O O O O O O Si O Si O Si O Si O Si O Si O O O O O O O Hf O O O O O O Hf Hf Hf O Hf O Hf O O Hf O O O O O O O O O O Hf O O Hf O O O O Hf O Hf Hf O O O O Hf O Hf O O Hf O O O Hf Hf O O Hf Hf Hf Hf O Hf Hf O O Hf La La O O O O O O La O O La Th Th O O O O Th O O Th", "tags": "1010001111111110011110001100010101011111001110111010111000000010011100001121121121221222111112221212112112221122111122222121122111112122222122211111111111111111111111", "positions_angstrom": [[2.675, 6.313, 14.875], [4.009, 0.845, 6.042], [8.666, 8.398, 16.598], [4.506, 9.771, 6.156], [3.148, 3.468, 6.509], [2.521, 4.906, 7.105], [3.015, 4.97, 10.097], [9.395, 2.934, 9.487], [5.316, 9.002, 12.668], [8.764, 9.395, 19.495], [8.556, 3.329, 10.885], [10.091, 0.26, 12.427], [1.584, 5.08, 10.728], [7.759, 5.566, 14.371], [2.764, 2.725, 16.926], [4.399, 2.02, 8.402], [7.486, 9.611, 6.348], [4.94, 3.154, 9.427], [1.819, 1.554, 16.302], [4.338, 0.767, 11.888], [7.662, 10.013, 12.282], [7.993, 0.663, 6.206], [10.472, 0.589, 6.591], [8.596, 8.468, 5.934], [6.63, 9.65, 13.45], [5.621, 4.55, 8.811], [9.773, 7.464, 6.489], [3.448, 8.718, 5.445], [9.188, 4.302, 8.619], [4.695, 9.818, 11.323], [3.411, 1.947, 7.104], [7.69, 3.96, 14.178], [0.634, 7.739, 5.6], [0.963, 0.083, 13.334], [2.069, 1.305, 7.762], [3.504, 8.861, 10.794], [2.584, 7.022, 12.501], [9.16, 9.473, 11.999], [2.064, 5.767, 13.454], [6.761, 3.624, 12.836], [2.666, 6.396, 6.397], [0.243, 10.16, 8.987], [9.204, 8.882, 10.481], [3.652, 3.47, 10.391], [1.741, 9.435, 12.518], [9.349, 5.873, 6.417], [5.763, 9.829, 10.095], [2.184, 8.268, 11.514], [1.118, 7.965, 10.327], [8.902, 1.745, 8.485], [4.216, 5.964, 10.627], [9.834, 4.478, 7.13], [6.776, 5.403, 10.832], [7.043, 3.824, 11.232], [0.321, 2.605, 10.07], [1.863, 9.152, 7.285], [10.144, 7.732, 8.066], [6.03, 9.548, 5.575], [9.42, 3.087, 6.325], [0.948, 4.583, 7.279], [9.185, 1.55, 6.885], [3.348, 5.159, 8.462], [5.601, 5.922, 9.768], [7.209, 9.273, 7.911], [2.166, 7.961, 6.171], [9.158, 3.281, 14.015], [10.424, 8.628, 9.429], [1.693, 1.548, 13.294], [1.078, 0.036, 7.647], [4.611, 9.432, 7.754], [5.838, 8.989, 8.709], [5.655, 7.423, 9.097], [0.417, 4.365, 20.872], [0.85, 5.729, 18.688], [1.687, 4.373, 24.502], [3.637, 9.207, 19.607], [5.85, 4.404, 20.971], [4.126, 0.864, 24.552], [9.75, 0.723, 19.107], [6.93, 3.387, 15.509], [1.722, 2.626, 22.546], [3.496, 9.614, 14.782], [1.686, 0.873, 24.499], [6.939, 7.868, 24.503], [7.721, 4.019, 19.322], [5.564, 4.367, 23.029], [0.315, 4.37, 23.027], [8.232, 6.116, 24.127], [0.15, 2.608, 18.906], [6.727, 2.634, 20.406], [6.159, 7.902, 20.784], [1.949, 5.876, 20.416], [1.841, 4.062, 16.696], [4.129, 4.366, 24.553], [5.563, 0.865, 23.03], [9.376, 0.869, 24.555], [0.553, 6.98, 16.366], [1.724, 9.618, 22.545], [3.88, 0.216, 17.27], [9.379, 4.368, 24.552], [8.171, 1.218, 20.274], [0.994, 7.858, 20.734], [9.695, 2.621, 22.737], [2.979, 0.987, 20.557], [5.608, 8.298, 16.65], [8.23, 9.616, 24.128], [9.7, 9.621, 22.739], [4.447, 2.616, 22.739], [7.063, 9.761, 20.428], [5.668, 2.356, 18.698], [6.974, 6.119, 22.544], [9.698, 6.118, 22.734], [6.035, 9.827, 18.7], [2.252, 6.059, 16.974], [2.977, 4.22, 20.582], [9.692, 4.485, 19.026], [8.229, 2.618, 24.13], [4.448, 9.615, 22.737], [6.975, 9.612, 22.546], [6.938, 4.37, 24.5], [1.688, 7.867, 24.496], [4.36, 0.771, 19.07], [1.725, 6.115, 22.54], [2.306, 9.985, 16.281], [9.336, 4.499, 17.107], [4.449, 6.116, 22.737], [0.313, 0.872, 23.029], [5.695, 0.819, 20.885], [3.206, 6.501, 18.94], [0.726, 10.108, 14.882], [1.868, 9.703, 20.423], [1.813, 2.665, 20.341], [9.38, 7.866, 24.549], [8.898, 0.933, 17.278], [0.316, 7.867, 23.024], [5.567, 7.865, 23.03], [2.98, 6.115, 24.125], [2.978, 2.618, 24.128], [4.128, 7.865, 24.553], [6.968, 6.014, 20.352], [2.98, 9.614, 24.127], [6.972, 2.616, 22.547], [6.936, 0.867, 24.5], [4.629, 7.855, 18.379], [10.068, 7.805, 18.381], [10.138, 2.674, 16.057], [7.031, 8.434, 14.46], [2.695, 4.281, 13.193], [4.177, 2.932, 16.155], [6.107, 2.723, 10.476], [0.893, 9.936, 18.581], [4.418, 5.798, 16.596], [0.514, 3.453, 12.109], [0.452, 5.644, 13.547], [2.972, 2.449, 18.527], [3.977, 2.248, 13.483], [7.153, 9.953, 16.503], [4.493, 7.712, 14.832], [9.543, 8.281, 13.006], [6.324, 0.353, 14.49], [8.851, 6.278, 19.778], [6.012, 6.28, 18.646], [5.838, 4.224, 17.224], [3.017, 8.097, 16.933], [0.474, 0.799, 20.869], [9.365, 7.051, 14.76]]}, "structure_after_r2SCAN": {"cell_angstrom": [10.5, 10.5, 30.0], "elements": "O O O Si O Si Si Si O O O O O O Si O Si Si O O O O O O Si O Si O O Si Si Si O Si O O O Si Si O O O O O O O O Si O O O Si O Si O O O O O O Si O Si O Si O Si O Si O Si O O O O O O O Hf O O O O O O Hf Hf Hf O Hf O Hf O O Hf O O O O O O O O O O Hf O O Hf O O O O Hf O Hf Hf O O O O Hf O Hf O O Hf O O O Hf Hf O O Hf Hf Hf Hf O Hf Hf O O Hf La La O O O O O O La O O La Th Th O O O O Th O O Th", "tags": "1010001111111110011110001100010101011111001110111010111000000010011100001121121121221222111112221212112112221122111122222121122111112122222122211111111111111111111111", "positions_angstrom": [[2.753, 6.515, 14.744], [4.009, 0.845, 6.042], [8.67, 8.582, 16.405], [4.506, 9.771, 6.156], [3.148, 3.468, 6.509], [2.521, 4.906, 7.105], [3.05, 5.011, 10.088], [9.403, 2.931, 9.473], [5.274, 9.163, 12.517], [8.943, 9.774, 19.338], [8.569, 3.313, 10.876], [10.061, 0.303, 12.327], [1.614, 5.194, 10.685], [7.394, 5.559, 14.75], [2.944, 3.118, 16.672], [4.399, 2.02, 8.402], [7.486, 9.611, 6.348], [4.933, 3.155, 9.435], [2.077, 1.954, 15.923], [4.266, 0.902, 11.708], [7.657, 10.128, 12.091], [7.993, 0.663, 6.206], [10.472, 0.589, 6.591], [8.596, 8.468, 5.934], [6.609, 9.824, 13.243], [5.625, 4.547, 8.812], [9.773, 7.464, 6.489], [3.448, 8.718, 5.445], [9.188, 4.302, 8.619], [4.628, 9.954, 11.18], [3.411, 1.947, 7.104], [7.67, 4.003, 14.217], [0.634, 7.739, 5.6], [0.94, 0.208, 13.212], [2.069, 1.305, 7.762], [3.445, 8.985, 10.672], [2.645, 7.128, 12.395], [9.139, 9.503, 11.933], [2.105, 5.905, 13.372], [6.79, 3.718, 12.847], [2.666, 6.396, 6.397], [0.243, 10.16, 8.987], [9.173, 8.854, 10.443], [3.639, 3.494, 10.386], [1.708, 9.49, 12.485], [9.349, 5.873, 6.417], [5.762, 9.904, 10.031], [2.17, 8.361, 11.44], [1.096, 7.978, 10.302], [8.902, 1.745, 8.485], [4.271, 5.962, 10.642], [9.834, 4.478, 7.13], [6.838, 5.42, 10.806], [7.07, 3.84, 11.228], [0.355, 2.649, 10.008], [1.863, 9.152, 7.285], [10.144, 7.732, 8.066], [6.03, 9.548, 5.575], [9.42, 3.087, 6.325], [0.948, 4.583, 7.279], [9.185, 1.55, 6.885], [3.348, 5.159, 8.462], [5.64, 5.921, 9.76], [7.209, 9.273, 7.911], [2.166, 7.961, 6.171], [9.235, 3.686, 13.906], [10.404, 8.633, 9.41], [1.658, 1.664, 13.08], [1.078, 0.036, 7.647], [4.611, 9.432, 7.754], [5.838, 8.989, 8.709], [5.655, 7.423, 9.097], [0.546, 4.727, 20.606], [0.968, 6.132, 18.454], [1.861, 4.763, 24.242], [3.813, 9.577, 19.37], [6.006, 4.803, 20.718], [4.3, 1.254, 24.292], [9.886, 1.093, 18.891], [7.193, 3.124, 15.517], [1.896, 3.016, 22.285], [3.486, 9.979, 14.576], [1.86, 1.263, 24.238], [7.112, 8.258, 24.243], [7.872, 4.402, 19.054], [5.737, 4.757, 22.769], [0.489, 4.76, 22.766], [8.406, 6.506, 23.866], [0.256, 2.98, 18.609], [6.852, 3.031, 20.12], [6.304, 8.291, 20.532], [2.071, 6.255, 20.172], [1.966, 4.413, 16.542], [4.302, 4.756, 24.293], [5.737, 1.255, 22.77], [9.55, 1.259, 24.294], [0.617, 7.308, 16.136], [1.898, 10.008, 22.284], [3.993, 0.561, 17.043], [9.553, 4.758, 24.292], [8.3, 1.62, 20.001], [1.143, 8.249, 20.5], [9.869, 3.011, 22.476], [3.138, 1.364, 20.307], [5.64, 8.741, 16.419], [8.404, 10.006, 23.868], [9.874, 10.011, 22.479], [4.621, 3.006, 22.479], [7.206, 10.158, 20.168], [5.793, 2.775, 18.438], [7.147, 6.508, 22.283], [9.872, 6.508, 22.473], [6.234, 10.266, 18.422], [2.334, 6.416, 16.783], [3.097, 4.592, 20.318], [9.831, 4.869, 18.749], [8.403, 3.008, 23.869], [4.622, 10.005, 22.476], [7.148, 10.002, 22.285], [7.112, 4.76, 24.239], [1.862, 8.257, 24.236], [4.517, 1.164, 18.797], [1.898, 6.505, 22.28], [2.363, 10.332, 16.118], [9.481, 4.924, 16.818], [4.622, 6.506, 22.476], [0.486, 1.262, 22.769], [5.84, 1.212, 20.634], [3.34, 6.867, 18.746], [0.723, 10.414, 14.803], [2.048, 10.081, 20.159], [1.96, 3.032, 20.065], [9.554, 8.256, 24.289], [9.114, 1.181, 17.033], [0.489, 8.257, 22.764], [5.74, 8.255, 22.769], [3.153, 6.505, 23.865], [3.152, 3.007, 23.867], [4.302, 8.255, 24.293], [7.121, 6.404, 20.084], [3.154, 10.004, 23.867], [7.146, 3.006, 22.286], [7.109, 1.257, 24.239], [4.748, 8.185, 18.132], [10.197, 8.213, 18.142], [10.289, 2.936, 15.873], [7.006, 8.636, 14.275], [2.684, 4.4, 13.16], [4.367, 3.384, 15.956], [6.099, 2.754, 10.506], [1.073, 10.318, 18.317], [4.556, 6.243, 16.439], [0.543, 3.589, 12.0], [0.491, 5.842, 13.509], [3.08, 2.768, 18.263], [3.94, 2.244, 13.429], [7.271, 10.275, 16.232], [4.506, 8.017, 14.645], [9.47, 8.348, 13.0], [6.298, 0.57, 14.229], [9.0, 6.653, 19.515], [6.202, 6.686, 18.379], [6.086, 4.649, 16.87], [3.07, 8.444, 16.731], [0.637, 1.19, 20.614], [9.342, 7.042, 14.729]]}, "run_times": ["melt and quench of 2 cells with the learned potential PET-MAD, 64 runs (166 atoms): 2,621 to 6,286 s each on 4 vCPUs (AMD EPYC, Intel Xeon).", "r²SCAN relaxation, 128 runs (166 atoms): 142 to 2,035 s each on 16 vCPUs (AMD EPYC, Intel Xeon).", "HSE06 single point, 4 runs (166 atoms): 445 to 639 s each on 16 vCPUs (AMD EPYC)."]}